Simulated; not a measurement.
{"formula": "Bi2Ru2O7", "space_group": "Fd-3m", "property": "relaxed structure and formation energy", "method": {"name": "r²SCAN", "program": "dft", "known_error": "On oxides and halides in our tests, it missed measured formation enthalpies by 0.07 eV per atom and volumes by 1% on average. Its competing phases and elements may have used any of our builds. Put on one zero, their energies agreed within 0.13 meV per atom in nine of ten, but about one magnetic run in fifty ended in another state."}, "notes": ["The hull is built from a list of measured and predicted phases of these elements, in the same method. Most of those were relaxed by a learned potential and then loosely by DFT, which in a few left the potential's cell as it was.", "In our tests the cohesive energies of 22 transition metals missed by 0.4 eV per atom on average, and a compound carries its elements' errors in proportion.", "Without spin–orbit coupling, which lowers free atoms of Tl, Pb, Bi and Po, the cohesive energy is too high.", "The states at the Fermi level are averaged over about 0.1 eV.", "A label such as O1 counts that element's sites, in the structure's order.", "The formation energy is relative to rhombohedral Bi, hcp Ru and O₂ molecules.", "Our list of phases has no other structure of this formula, so none was compared.", "Without a U, r²SCAN can turn an insulating oxide or halide with moments into a metal.", "The magnetic orders were compared without spin–orbit coupling, which is strong on Ru, and can change which is lowest.", "r²SCAN can give a metal moments that are too large, or that the real one lacks, and can choose the wrong order."], "caution": "Some of these results are doubtful; see the notes after them.", "structure": {"origin_choice": 2, "cell": {"a": 10.333}, "sites": [["Bi", "16c", 0, 0, 0], ["Ru", "16d", 0.5, 0.5, 0.5], ["O", "8a", 0.125, 0.125, 0.125], ["O", "48f", 0.4221, 0.125, 0.125]], "relaxed_in": "r²SCAN", "before_relaxation": {"source": "a calculated one from the Materials Project", "space_group": "Fd-3m", "origin_choice": 2, "cell": {"a": 10.281}, "sites": [["Bi", "16c", 0, 0, 0], ["Ru", "16d", 0.5, 0.5, 0.5], ["O", "8a", 0.125, 0.125, 0.125], ["O", "48f", 0.4212, 0.125, 0.125]]}}, "values": {"formation_energy_eV_per_atom": -1.226, "energy_above_hull_meV_per_atom": 8, "cohesive_energy_eV_per_atom": 4.59, "band_gap_eV": 0.0, "states_at_fermi_level_per_eV_per_atom": 0.24, "unenhanced_sommerfeld_coefficient_mJ_per_K2_per_mol_of_atoms": 0.56, "density_g_per_cm3": 8.82, "volume_Å3_per_atom": 12.54, "magnetic_order": "antiferromagnetic", "kind_of_order_is_decided_in_this_method": true, "net_moment_μB_per_formula_unit": 0.0, "formation_energy_with_spin_orbit_eV_per_atom": -1.143, "band_gap_with_spin_orbit_eV": 0.0, "states_at_fermi_level_with_spin_orbit_per_eV_per_atom": 0.25, "dimensions_of_bonding": 3, "is_polar": false, "nearest_neighbours_Å": {"Ru–O": 2.0, "Bi–O": 2.24}, "neighbours": {"Bi": "8 O (2 at 2.24 and 6 at 2.55 Å, the nearest two 180° apart)", "Ru": "6 O at 2.00 Å [RuO₆ octahedron, angles 84 to 96°]", "O1": "4 Bi at 2.24 Å", "O2": "2 Ru at 2.00 Å (132° apart) and 2 Bi at 2.55 Å"}, "shortest_distances_of_other_pairs_Å": {"Bi–Bi": 3.65, "Bi–Ru": 3.65, "Ru–Ru": 3.65}, "lowest_mixture_of_other_formulas": [{"formula": "RuO2", "space_group": "P4_2/mnm", "share_of_atoms": 0.545, "formation_energy_eV_per_atom": -1.193, "structure_is_from": "the Materials Project"}, {"formula": "Bi2O3", "space_group": "P2_1/c", "share_of_atoms": 0.455, "formation_energy_eV_per_atom": -1.284, "structure_is_from": "the Materials Project"}], "energy_above_that_mixture_meV_per_atom": 8}, "measured": ["Measurements find no magnetic order, down to 5 K, by magnetic susceptibility, on a polycrystal (Haas et al., arXiv:cond-mat/0205519, 2002)."], "notes_on_the_results": {"notes": ["One compound that might be among its lowest competing phases, Bi₁₅Ru₁₆O₅₅ (from the Materials Project, space group Cm, with 172 atoms in its primitive cell), went uncalculated, so the energy above the hull may be too low.", "A learned potential took the relaxation's first steps, and DFT finished it. Its relaxation looked for no distortion of lower symmetry, except any that an order of spins or orbitals brings. A separate calculation of its harmonic phonons, in the same method, gave an imaginary mode. That may mean that the crystal would distort at 0 K, but in a metal or a magnet it can also be only an error of that calculation. These values are for the structure as given.", "The values with spin–orbit coupling rest on a further run, with no atom moved and the spins started along c. All the others leave it out. In our tests on four compounds of Pb, formation energies lay 0.12 eV per atom below measured enthalpies on average without the coupling, and 0.03 below with it. The coupling's change in the states at the Fermi level is only rough, above all near a band's edge, since its tetrahedra aren't corrected for the bands' curvature.", "Through its 8 O, Bi shares edges with 6 Bi and 6 Ru. Through its 6 O, Ru shares edges with 6 Bi, and corners with 6 Ru (Ru–O–Ru 132°).", "The relaxed crystal is itself among the listed phases, one from the Materials Project, and the Materials Project or the COD lists a sample in its space group.", "In its magnetic order, a distortion shifts atoms by up to 0.01 Å, which is averaged out in the structure that is given."]}, "run_times": {"relaxation_and_ground_state": ["The learned potential PET-MAD, first guess at the structure, which DFT may not use (22 atoms): 11 s on 4 vCPUs (Intel Xeon).", "r²SCAN single point, 9 runs (22 atoms): from 8 s (5×5×5 k-mesh, light settings) to 24 s (4×4×4 k-mesh, spin-polarised) on 4 vCPUs (AMD EPYC), summing to 2.1 min.", "r²SCAN single point, 6 runs (spin-polarised): from 8 s (22 atoms, 5×5×5 k-mesh, light settings) to 51 s (44 atoms, 216 k-points) on 16 vCPUs (AMD EPYC), summing to 2.5 min.", "r²SCAN relaxation, 6 runs (spin-polarised): from 10 s (22 atoms, 5×5×5 k-mesh, 6 steps) to 71 s (44 atoms, 72 k-points, 8 steps) on 16 vCPUs (AMD EPYC), summing to 2.3 min.", "r²SCAN single point with band energies (22 atoms, 432 k-points, bands at 153 k-points, spin-polarised): 42 s on 16 vCPUs (AMD EPYC).", "r²SCAN single point with density of states (22 atoms, 75 k-points, 600-point k-mesh for the density of states, spin-polarised): 19 s on 16 vCPUs (AMD EPYC).", "r²SCAN+SOC single point with density of states (22 atoms, 75 k-points, 600-point k-mesh for the density of states): 4.2 min on 16 vCPUs (AMD EPYC).", "Together these used 2.8 vCPU-hours."]}}